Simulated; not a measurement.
{"formula": "FeNi2Rh", "space_group": "I4/mmm", "property": "magnetic ground state among collinear orders", "method": {"name": "r²SCAN", "program": "dft", "known_error": "On metals of V to Ni other than oxides and halides in our tests, it told rightly whether a magnet has a net moment or is an antiferromagnet in 82 of 96, made strong magnets' net moments 14% too large on average, and gave moments to 13 of 22 that have no magnetic order. Its competing phases and elements may have used any of our builds. Put on one zero, their energies agreed within 0.13 meV per atom in nine of ten, but about one magnetic run in fifty ended in another state."}, "notes": ["The moments are spins alone, and a site's is that within a sphere whose radius is about 0.4 of its atom's shortest bond.", "Moments that are too large can reverse the polarisation's sign, as they do in iron.", "r²SCAN puts the magnetic metals Cr, Fe and Co too low in energy beside many of their compounds, so one that has been made can seem unstable, most of all where that element is among its competing phases.", "In our tests r²SCAN made most magnetic metals' net moments too large, a few by over half. A weak moment can be several times too large, and even a large one may not be real."], "caution": "Some of these results are doubtful; see the notes after them.", "values": {"magnetic_order": "ferromagnetic", "kind_of_order_is_decided_in_this_method": true, "net_moment_μB_per_formula_unit": 5.51, "magnetisation_T": 1.35, "site_moments_μB": {"Fe": 3.23, "Ni": 0.86, "Rh": 0.86}, "spin_polarisation_at_fermi_level_percent": -18, "list_of_orders": [{"order": "parallel spins", "energy_meV_per_magnetic_atom": 0}, {"order": "spins opposed in none of the Fe–Fe pairs at 3.60 Å and half at 4.46 Å", "energy_meV_per_magnetic_atom": 76}, {"order": "spins opposed in half of the Fe–Fe pairs at 3.60 Å and 1/4 at 4.46 Å", "energy_meV_per_magnetic_atom": 113}, {"order": "spins opposed in half of the Fe–Fe pairs at 3.60 Å and half at 4.46 Å", "energy_meV_per_magnetic_atom": 132}, {"order": "spins opposed in all of the Fe–Fe pairs at 3.60 Å and half at 4.46 Å", "energy_meV_per_magnetic_atom": 173}]}, "structure": {"cell": {"a": 3.599, "c": 7.33}, "sites": [["Fe", "2a", 0, 0, 0], ["Ni", "4d", 0, 0.5, 0.25], ["Rh", "2b", 0, 0, 0.5]], "relaxed_in": "r²SCAN", "starting_structure": "a calculated one from the Alexandria database"}, "ground_state": {"method": "r²SCAN", "program": "dft", "energy_above_hull_meV_per_atom": 20}, "notes_on_the_results": {"notes": ["By their coarse meshes of k-points, the list's energies can be several meV off.", "The polarisation is averaged over about 0.1 eV, and is negative since it favours the minority spin.", "The crystal lies 20 meV per atom above another structure of this formula, one from Alexandria in space group P4/mmm.", "This is the lowest state found from ten collinear starts. The list's distances and energies, per Fe or Ni atom, are from rougher runs with fewer k-points, on the structure relaxed from parallel spins. With the two compared states relaxed and with the full k-points, the best other state of short period (spins opposed in half of the pairs at 3.60 Å and half at 4.46 Å) lies 129 meV per Fe or Ni atom higher. An order that turns over less often, as with two layers up and two down, or unevenly, as with one spin in four, lies closer to parallel spins, at +76 meV per Fe or Ni atom in the rougher runs, but isn't counted as the best other state. At least one more order whose period is longer than the shortest in its direction lies closer too, and isn't counted either. The list leaves out further states, from +149 up.", "The ground state leaves out spin–orbit coupling, which is strong on Rh, and can change or remove the moments, and with them the order and any gap."]}}